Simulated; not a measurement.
{"formula": "Tl3TeS3", "space_group": "C2/m", "property": "relaxed structure and formation energy", "method": {"name": "r²SCAN+rVV10", "program": "our DFT code"}, "notes": ["The values with spin–orbit coupling rest on a further run, with no atom moved. All the others leave it out. In our tests on six compounds, our DFT code and VASP differed by 0.01 eV per atom on average in the coupling's effect on the formation energy.", "The hull is built from a list of measured and predicted phases of these elements, in the same method. Most of those were relaxed by a learned potential and then loosely by DFT, which in a few left the potential's cell as it was.", "Without spin–orbit coupling, which lowers free atoms of Tl, Pb, Bi and Po, the cohesive energy is too high.", "A label such as Tl1 counts that element's sites, in the structure's order.", "The formation energy is relative to hcp Tl, trigonal Te and orthorhombic S₈.", "Our list of phases has no other structure of this formula, so none was compared."], "caution": "Some of these results are doubtful; see the notes after them.", "values": {"formation_energy_eV_per_atom": -0.247, "energy_above_hull_meV_per_atom": 74, "cohesive_energy_eV_per_atom": 2.93, "band_gap_eV": 0.0, "states_at_fermi_level_per_eV_per_atom": 0.08, "unenhanced_sommerfeld_coefficient_mJ_per_K2_per_mol_of_atoms": 0.19, "density_g_per_cm3": 6.71, "volume_Å3_per_atom": 29.57, "magnetic_order": "none", "formation_energy_with_spin_orbit_eV_per_atom": -0.195, "band_gap_with_spin_orbit_eV": 0.0, "states_at_fermi_level_with_spin_orbit_per_eV_per_atom": 0.08, "dimensions_of_bonding": 3, "is_polar": false, "nearest_neighbours_Å": {"Te–S": 2.39, "Tl–S": 2.8}, "neighbours": {"Tl1": "4 S (2 at 2.91 and 2 at 2.98 Å) [TlS₄, all to one side, with angles of 85, 89, 92 and 171°]", "Tl2": "4 S (2 at 2.93 and 2 at 3.27 Å) [TlS₄, with angles of 82, 89, 106 and 169°]", "Tl3": "5 S (1 at 2.80, 2 at 2.99 and 2 at 3.19 Å)", "Te": "2 S at 2.39 Å (97° apart)", "S1": "5 Tl (1 at 2.80, 2 at 2.91 and 2 at 2.93 Å)", "S2": "1 Te at 2.39 Å and 4 Tl at 2.98 to 3.27 Å"}, "shortest_distances_of_other_pairs_Å": {"Tl–Tl": 3.89}, "lowest_mixture_of_other_formulas": [{"formula": "Tl4TeS4", "space_group": "C2", "share_of_atoms": 0.827, "formation_energy_eV_per_atom": -0.332, "structure_is_by_analogy": true}, {"formula": "Tl2TeS3", "space_group": "Pnma", "share_of_atoms": 0.122, "formation_energy_eV_per_atom": -0.284, "structure_is_from": "the Materials Project"}, {"formula": "Tl2Te3", "space_group": "C2/c", "share_of_atoms": 0.051, "formation_energy_eV_per_atom": -0.224, "structure_is_from": "the Materials Project"}], "energy_above_that_mixture_meV_per_atom": 74}, "structure": {"cell": {"a": 13.975, "b": 8.365, "c": 8.029, "beta": 118.11}, "sites": [["Tl", "4g", 0, 0.2418, 0], ["Tl", "4h", 0, 0.2493, 0.5], ["Tl", "4i", 0.2682, 0, 0.9996], ["Te", "4i", 0.2449, 0, 0.47], ["S", "4i", 0.0421, 0, 0.783], ["S", "8j", 0.2364, 0.2145, 0.2674]], "relaxed_in": "r²SCAN+rVV10", "before_relaxation": {"source": "a calculated one from the Alexandria database", "space_group": "C2/m", "cell": {"a": 15.046, "b": 8.26, "c": 8.466, "beta": 121.85}, "sites": [["Tl", "4g", 0, 0.2477, 0], ["Tl", "4h", 0, 0.2506, 0.5], ["Tl", "4i", 0.2451, 0, 0.9895], ["Te", "4i", 0.2467, 0, 0.4662], ["S", "4i", 0.024, 0, 0.7715], ["S", "8j", 0.2384, 0.2213, 0.2725]]}}, "notes_on_the_results": {"notes": ["DFT reaches this structure both by itself and after a learned potential has taken the relaxation's first steps. No distortion of lower symmetry was looked for, except any that an order of spins or orbitals brings, so the crystal may be unstable against one.", "The states at the Fermi level are averaged over about 0.1 eV. Its bands overlap so little that this average may be what gives it most of them, so they and the Sommerfeld coefficient are only rough.", "Through their 4 S, Tl1 and Tl2 each share edges with 3 Tl, and corners with 8 Tl (Tl–S–Tl 78 to 167°). Through its 5 S, Tl3 shares edges with 6 Tl, and corners with 4 Tl (Tl–S–Tl 78 to 88°). That count leaves out Te.", "No moments survive from a start with parallel spins.", "It has no gap, as the valence and conduction bands overlap, by at least 0.08 eV.", "With spin–orbit coupling it has no gap, as the valence and conduction bands overlap by at least 0.06 eV. Without it there is none, as they overlap by at least 0.08 eV. The two overlaps come from different k-points, so a change in them needn't all be the coupling's.", "Its bands, in r²SCAN+rVV10, touch or overlap only slightly, and that functional can close a real gap."], "on_the_method": {"known_error": "On compounds with a large volume per atom in our tests, it missed measured formation enthalpies by 0.06 eV per atom and volumes by 1.7% on average. Its competing phases and elements may have used any of our builds. Put on one zero, their energies agreed within 0.13 meV per atom in nine of ten, but about one magnetic run in fifty ended in another state."}}, "run_times": {"relaxation_and_ground_state": ["The learned potential PET-MAD, first guess at the structure, which DFT may not use (14 atoms): 14 s on 4 vCPUs (AMD EPYC).", "Our DFT code, r²SCAN+rVV10 single point (14 atoms, 3×3×3 k-mesh, spin-polarised): 26 s on 4 vCPUs (Intel Xeon).", "Our DFT code, r²SCAN+rVV10 single point, 3 runs (14 atoms): from 8 s (96 k-points, light settings) to 13 s (96 k-points, spin-polarised, light settings) on 16 vCPUs (Intel Xeon), summing to 30 s.", "Our DFT code, r²SCAN+rVV10 relaxation, 5 runs (14 atoms): from 6 s (48 k-points, 2 steps) to 46 s (120 k-points, 13 steps) on 16 vCPUs (Intel Xeon), summing to 91 s.", "Our DFT code, r²SCAN+rVV10 single point with band energies, 3 runs (14 atoms, 5×5×5 k-mesh): from 12 s (bands at 11 k-points) to 21 s (bands at 150 k-points) on 16 vCPUs (Intel Xeon), summing to 47 s.", "Our DFT code, r²SCAN+rVV10 single point with density of states (14 atoms, 60 k-points, 480-point k-mesh for the density of states): 84 s on 16 vCPUs (Intel Xeon).", "Our DFT code, r²SCAN+rVV10+SOC single point with density of states (14 atoms, 60 k-points, 480-point k-mesh for the density of states): 58 s on 16 vCPUs (Intel Xeon).", "Our DFT code, r²SCAN+rVV10+SOC single point with band energies (14 atoms, 60 k-points, bands at 12 k-points): 27 s on 16 vCPUs (Intel Xeon).", "Together these used 93 vCPU-minutes."]}}